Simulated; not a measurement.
{"formula": "CsGaTiO4", "space_group": "Cm", "property": "relaxed structure and formation energy", "method": {"name": "r²SCAN", "program": "dft", "known_error": "On oxides and halides in our tests, it missed measured formation enthalpies by 0.07 eV per atom and volumes by 1% on average. Its competing phases and elements may have used any of our builds. Put on one zero, their energies agreed within 0.13 meV per atom in nine of ten, but about one magnetic run in fifty ended in another state."}, "notes": ["The hull is built from a list of measured and predicted phases of these elements, in the same method. Most of those were relaxed by a learned potential and then loosely by DFT, which in a few left the potential's cell as it was.", "In our tests the cohesive energies of 22 transition metals missed by 0.4 eV per atom on average, and a compound carries its elements' errors in proportion.", "A label such as Cs1 counts that element's sites, in the structure's order.", "The formation energy is relative to bcc Cs, α-Ga, ω-Ti (lower in r²SCAN than its usual form) and O₂ molecules.", "In a wide-gap oxide of Ti, V, Nb, Ta, Mo or W, the gap in r²SCAN is typically 0 to 15% below the measured edge of absorption, by our tests."], "caution": "Some of these results are doubtful; see the notes after them.", "values": {"formation_energy_eV_per_atom": -2.614, "energy_above_hull_meV_per_atom": 0, "cohesive_energy_eV_per_atom": 5.41, "band_gap_eV": 4.51, "gap_is_direct": false, "least_direct_gap_eV": 4.55, "density_g_per_cm3": 3.95, "volume_Å3_per_atom": 18.91, "magnetic_order": "none", "dimensions_of_bonding": 3, "is_polar": true, "nearest_neighbours_Å": {"Ga–O": 1.79, "Ti–O": 1.8, "Cs–O": 3.06}, "neighbours": {"Cs1": "10 O at 3.06 to 3.79 Å [1 more O at 3.94 Å]", "Cs2": "11 O at 3.13 to 3.73 Å [4 more O at 4.32 to 4.36 Å]", "Ga": "4 O (1 at 1.79, 1 at 1.84 and 2 at 1.85 Å) [GaO₄ tetrahedron, angles 106 to 116°]", "Ti": "4 O (2 at 1.80, 1 at 1.81 and 1 at 1.82 Å) [TiO₄ tetrahedron]", "O1": "2 Ga at 1.79 Å (164° apart) and 2 Cs at 3.31 and 3.40 Å", "O2": "2 Ti at 1.82 Å (172° apart) and 3 Cs (1 at 3.50, 1 at 3.54 and 1 at 3.66 Å)", "O3 and O4": "1 Ti at 1.80 to 1.81 Å, 1 Ga at 1.85 Å (Ti–O–Ga 127 to 129°) and 3 Cs (1 at 3.06 to 3.13 and 2 at 3.62 to 3.79 Å)", "O5": "1 Ti at 1.80 Å, 1 Ga at 1.84 Å (Ti–O–Ga 144°) and 2 Cs at 3.19 and 3.34 Å"}, "shortest_distances_of_other_pairs_Å": {"Ga–Ti": 3.28, "Ga–Ga": 3.55, "Ti–Ti": 3.64, "Cs–Ga": 3.85, "Cs–Ti": 3.89}, "lowest_mixture_of_other_formulas": [{"formula": "Cs2Ti2O5", "space_group": "C2/m", "share_of_atoms": 0.643, "formation_energy_eV_per_atom": -2.9, "structure_is_by_analogy": true}, {"formula": "Ga2O3", "space_group": "C2/m", "share_of_atoms": 0.357, "formation_energy_eV_per_atom": -2.087, "structure_is_from": "the Materials Project"}], "energy_above_that_mixture_meV_per_atom": -4}, "structure": {"cell": {"a": 11.415, "b": 9.436, "c": 5.694, "beta": 120.33}, "sites": [["Cs", "2a", 0, 0, 0], ["Cs", "2a", 0.4207, 0, 0.9087], ["Ga", "4b", 0.1251, 0.312, 0.6321], ["Ti", "4b", 0.293, 0.3073, 0.3043], ["O", "2a", 0.6005, 0, 0.6004], ["O", "2a", 0.7798, 0, 0.2951], ["O", "4b", 0.171, 0.2374, 0.3896], ["O", "4b", 0.2551, 0.2468, 0.9726], ["O", "4b", 0.4624, 0.2635, 0.5661]], "relaxed_in": "r²SCAN", "before_relaxation": {"source": "a guess, made by putting other elements into another crystal's structure, and relaxing or resizing it with learned potentials", "space_group": "Cm", "cell": {"a": 11.534, "b": 8.894, "c": 5.819, "beta": 120.14}, "sites": [["Cs", "2a", 0, 0, 0], ["Cs", "2a", 0.4238, 0, 0.9401], ["Ga", "4b", 0.1377, 0.3075, 0.6694], ["Ti", "4b", 0.2947, 0.294, 0.3268], ["O", "2a", 0.6866, 0, 0.7055], ["O", "2a", 0.7981, 0, 0.3188], ["O", "4b", 0.1828, 0.2229, 0.4353], ["O", "4b", 0.237, 0.2173, 0.9996], ["O", "4b", 0.4605, 0.2276, 0.5577]]}}, "notes_on_the_results": {"notes": ["DFT reaches this structure both by itself and after a learned potential has taken the relaxation's first steps. No distortion of lower symmetry was looked for, except any that an order of spins or orbitals brings, so the crystal may be unstable against one.", "The crystal's relaxation moved far from the starting structure.", "Through its 4 O, Ga shares corners with 1 Ga (Ga–O–Ga 164°) and 3 Ti. Through its 4 O, Ti shares corners with 3 Ga and 1 Ti (Ti–O–Ti 172°). That count leaves out Cs.", "No moments survive from a start with parallel spins.", "The band gap is indirect, from a point near k = (0.46, 0, −0.6) to the zone-boundary point k = (1, 0, −0.5). The least direct gap lies at a point near k = (0.67, 0, −0.5). Here k is in the reciprocal axes of the conventional cell."]}, "run_times": {"relaxation_and_ground_state": ["The learned potential PET-MAD, first guess at the structure, which DFT may not use (14 atoms): 13 s on 4 vCPUs (AMD EPYC).", "r²SCAN single point, 2 runs (14 atoms, 45 k-points, spin-polarised): 25 to 26 s each on 4 vCPUs (Intel Xeon).", "r²SCAN single point (14 atoms, 168 k-points): 7 s on 16 vCPUs (AMD EPYC).", "r²SCAN relaxation (14 atoms, 45 k-points, 9 steps): 17 s on 16 vCPUs (Intel Xeon).", "r²SCAN relaxation (14 atoms, 24 k-points, 11 steps): 54 s on 4 vCPUs (Intel Xeon).", "r²SCAN single point with band energies (14 atoms, 32 k-points, bands at 86 k-points): 19 s on 16 vCPUs (Intel Xeon).", "r²SCAN single point with band energies (14 atoms, 32 k-points, bands at 45 k-points): 41 s on 4 vCPUs (Intel Xeon).", "Together these used 22 vCPU-minutes."]}}